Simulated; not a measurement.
{"formula": "MgCN2", "space_group": "R-3m", "property": "phonon spectrum", "method": {"name": "harmonic phonons by finite displacements in r²SCAN", "program": "The DFT code for the forces and phonopy 4.13 for the interpolation, with our own scripts for the force constants and sums", "known_error": "In our tests of r²SCAN on insulators without moments, the highest optical frequency at Γ, without any longitudinal shift, was typically 1.3% from the measured one (91 crystals) and the entropy at 298 K 1.2% (62), with nine in ten within about 6 and 4%, but one soft polar mode was 30% too low."}, "notes": ["The force constants are from frozen waves at 20 distinct wavevectors, on a superlattice that is at least 17 Å across.", "The LO–TO splitting is from Born charges and ε∞ found by perturbation theory with r²SCAN.", "The optical frequencies at Γ are without the shift of the longitudinal modes.", "The sums over the modes are given whether or not the crystal survives to each temperature, and leave out anharmonicity and thermal expansion.", "An instability between the calculated wavevectors could be missed, as could a weak one to a uniform strain.", "The Debye temperature is that of a Debye spectrum with the same mean frequency, and can lie far from the usual one, which rests on the sound waves.", "The dispersion's lines are in the reciprocal axes of the conventional cell, and run from Γ up to the wave that doubles the primitive cell. A point with * is interpolated, which is least sure for the lowest branches, and can make a real mode imaginary. At ζ = 0 the longitudinal modes have their shift for that direction.", "Wavevectors q are in the reciprocal axes of the conventional cell.", "The remaining notes are on the crystal's structure and ground state.", "The gap in r²SCAN is typically 20 to 30% too narrow, by our tests."], "caution": "The crystal's structure or ground state is in some doubt; see the notes after the results.", "structure": {"cell": {"a": 3.264, "c": 14.125}, "sites": [["Mg", "3a", 0, 0, 0], ["C", "3b", 0, 0, 0.5], ["N", "6c", 0, 0, 0.4134]], "relaxed_in": "r²SCAN", "starting_structure": "a calculated one from the Materials Project"}, "values": {"has_imaginary_modes": false, "highest_frequency_cm-1": 2286, "optical_frequencies_at_gamma_cm-1": [260, 260, 302, 302, 349, 679, 679, 1355, 2140], "highest_longitudinal_frequency_at_gamma_cm-1": 2284, "frequencies_at_zone_boundary_cm-1": {"q = (0, 0, 3/2)": [38, 38, 229, 229, 320, 320, 371, 419, 678, 678, 1345, 2286], "q = (0, 1/2, 1)": [188, 199, 250, 302, 321, 343, 362, 413, 688, 718, 1339, 2096], "q = (1/2, 0, 1/2)": [217, 222, 226, 256, 341, 364, 366, 432, 687, 718, 1346, 2068]}, "dispersion_cm-1": {"(ζ, 0, 0)": {"ζ = 0": [0, 0, 0, 260, 260, 302, 349, 439, 679, 716, 1355, 2140], "ζ = 3/8": [163, 177, 252, 280, 307, 330, 389, 428, 686, 717, 1348, 2073], "ζ = 3/4": [143, 205, 237, 277, 312, 329, 341, 410, 683, 706, 1343, 2174], "ζ = 9/8": [75, 124, 243, 249, 278, 315, 342, 441, 680, 690, 1346, 2248], "ζ = 3/2": [188, 199, 250, 302, 321, 343, 362, 413, 688, 718, 1339, 2096]}, "(ζ, ζ, 0)": {"ζ = 0": [0, 0, 0, 260, 260, 302, 349, 439, 679, 716, 1355, 2140], "ζ = 1/6*": [111, 156, 238, 293, 294, 311, 369, 434, 687, 715, 1351, 2086], "ζ = 1/4": [183, 219, 275, 302, 316, 334, 387, 401, 695, 713, 1346, 2064], "ζ = 1/3*": [219, 240, 296, 315, 324, 342, 370, 377, 706, 706, 1343, 2067], "ζ = 1/2": [188, 199, 250, 302, 321, 343, 362, 413, 688, 718, 1339, 2096]}, "(0, 0, ζ)": {"ζ = 0": [0, 0, 0, 260, 260, 302, 302, 538, 679, 679, 1355, 2284], "ζ = 3/8*": [14, 14, 107, 254, 254, 306, 306, 527, 679, 679, 1356, 2285], "ζ = 3/4*": [27, 27, 212, 243, 243, 313, 313, 499, 680, 680, 1354, 2286], "ζ = 9/8*": [35, 35, 233, 233, 308, 318, 318, 460, 679, 679, 1348, 2286], "ζ = 3/2": [38, 38, 229, 229, 320, 320, 371, 419, 678, 678, 1345, 2286]}}, "density_of_states": {"bin_width_cm-1": 200, "percent_of_modes": [10, 51, 6, 17, 0, 0, 8, 0, 0, 0, 7, 1]}, "mean_frequency_cm-1": 598, "mean_frequency_by_element_cm-1": {"Mg": 291, "C": 890, "N": 605}, "debye_temperature_of_the_mean_frequency_K": 1146, "widest_gap_cm-1": 706, "branch_groups": [{"branches": 8, "range_cm-1": [0, 538], "kinetic_energy_percent": {"N": 50, "Mg": 37, "C": 13}}, {"branches": 2, "range_cm-1": [678, 718], "kinetic_energy_percent": {"C": 63, "N": 37}}, {"branches": 1, "range_cm-1": [1339, 1356], "kinetic_energy_percent": {"N": 100}}, {"branches": 1, "range_cm-1": [2062, 2286], "kinetic_energy_percent": {"C": 71, "N": 29}}], "zero_point_energy_meV_per_atom": 111.1, "vibrational_free_energy_meV_per_atom": {"50 K": 111, "100 K": 110, "200 K": 105, "298 K": 93, "600 K": 28, "1000 K": -108}, "vibrational_entropy_J_per_K_mol_atoms": {"50 K": 0.4, "100 K": 2.3, "200 K": 8.4, "298 K": 14.1, "600 K": 26.9, "1000 K": 38.0}, "isochoric_heat_capacity_J_per_K_mol_atoms": {"50 K": 1.0, "100 K": 5.3, "200 K": 12.4, "298 K": 15.9, "600 K": 20.5, "1000 K": 22.7}, "isochoric_specific_heat_at_298_K_J_per_g_K": 0.991, "mean_on_site_force_constant_N_per_m": {"Mg": 134, "C": 917, "N": 527}, "rms_displacement_along_one_axis_at_298_K_Å": {"Mg": 0.085, "C": 0.079, "N": 0.091}, "rms_displacement_along_one_axis_at_0_K_Å": {"Mg": 0.053, "C": 0.055, "N": 0.059}, "rms_displacement_by_axis_at_298_K_Å": {"Mg": {"c": 0.081, "perpendicular to c": 0.087}, "C": {"c": 0.071, "perpendicular to c": 0.083}, "N": {"c": 0.072, "perpendicular to c": 0.099}}}, "ground_state": {"method": "r²SCAN", "program": "dft", "energy_above_hull_meV_per_atom": 0, "magnetic_order": "none"}, "notes_on_the_results": {"notes": ["The zone's boundary is listed only where a wave doubles the cell. The softest mode there has 57% of its kinetic energy on N and 43% on Mg, and moves the atoms mostly perpendicular to c.", "The remaining notes are on the crystal's structure and ground state.", "Learned potentials relaxed some other structures of this formula and put them higher, and DFT didn't calculate them, so one may still be lower."]}, "run_times": {"this_property": ["r²SCAN single point, 39 runs: from 4 s (4 atoms, 256 k-points) to 46 s (16 atoms, 64 k-points) on 4 vCPUs, summing to 9.4 min.", "r²SCAN single point, 49 runs (32 atoms, 32 k-points): 5 to 14 s each on 16 vCPUs, summing to 7.1 min.", "r²SCAN DFPT permittivity and Born charges with their ground state (4 atoms, 196 k-points, further k-points of its own for the field's response): 6 s on 4 vCPUs (AMD EPYC).", "phonopy, phonon spectrum and thermal properties from given force constants (4 atoms): 2 s on 4 vCPUs (AMD EPYC).", "phonopy, phonon density of states from given force constants (4 atoms): 3 s on 4 vCPUs (AMD EPYC).", "phonopy, phonon dispersion from given force constants (4 atoms): 2 s on 4 vCPUs (AMD EPYC).", "Together these used 2.5 vCPU-hours."]}}